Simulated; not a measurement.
{"formula": "Ag2AuSbS4", "space_group": "Pmn2_1", "property": "Bader charges", "method": {"name": "r²SCAN, with Bader's analysis of the density", "program": "our DFT code", "known_error": "In our tests on over 100 crystals, our DFT code's and VASP's mean charges of an element differed by 0.01 e in the median, and by about 0.3 e at most, in perchlorates, where our DFT code's match a calculation with all the electrons."}, "notes": ["Sites are numbered by element in the order of the structure's list, and are given only where an element's atoms differ by 0.05 e or more.", "A Bader charge is not an oxidation state: in a salt it's usually smaller, and in an alloy it also counts how the atoms share the space.", "Our own script averages the atoms' charges, and gives any maximum of the density on a bond between two like atoms of a non-metal or metalloid to those atoms.", "The values leave out spin–orbit coupling.", "The remaining notes are on the crystal's structure and ground state.", "r²SCAN puts Cu's and Ag's filled d levels too high, so such a compound's gap is typically 0.6 to 1.1 eV too narrow, and can close."], "caution": "The crystal's structure or ground state is in some doubt; see the notes after the results.", "values": {"mean_charges_e": {"Ag": 0.46, "Au": 0.18, "Sb": 1.56, "S": -0.67}, "charges_of_unlike_sites_e": {"S1": -0.72, "S2": -0.7, "S3": -0.63}, "mean_basin_volumes_Å3": {"Ag": 21.2, "Au": 26.5, "Sb": 20.1, "S": 25.6}}, "structure": {"cell": {"a": 7.92, "b": 7.281, "c": 6.639}, "sites": [["Ag", "4b", 0.2748, 0.2136, 0], ["Au", "2a", 0, 0.794, -0.0907], ["Sb", "2a", 0, 0.3299, 0.5019], ["S", "2a", 0, 0.3578, 0.8514], ["S", "2a", 0, 0.6056, 0.3158], ["S", "4b", 0.2189, 0.13, 0.3688]], "relaxed_in": "r²SCAN", "starting_structure": "a calculated one from the Alexandria database"}, "ground_state": {"method": "r²SCAN", "program": "our DFT code", "energy_above_hull_meV_per_atom": 85, "magnetic_order": "none"}, "notes_on_the_results": {"notes": ["The remaining notes are on the crystal's structure and ground state.", "The crystal's relaxation moved far from the starting structure."]}, "run_times": {"this_property": ["Our DFT code, r²SCAN single point with Bader charges (16 atoms, 120 k-points): 48 s on 4 vCPUs (AMD EPYC)."]}}